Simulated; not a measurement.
{"series": "Ions by the loss of Br from NF₃₋ₙBrₙ, in the gas", "what_changes": "the number of F ligands that Br replaces, n", "about": "These values are gathered from the members' own records, and the series may have further members that aren't given here. A pair of members is compared in the methods that have both. The methods disagree on it if two put it in opposite orders, each by more than any stated margin, and it's otherwise too close to tell if one is within that margin. Signs are counted likewise. A percentage is null where the mean size is within the margin. Agreement between methods doesn't show that they're right.", "quantities": [{"quantity": "the threshold at 0 K of dissociative attachment, with the electron on what is lost, in eV", "methods_and_checks": ["A threshold is the least energy that an electron has to bring for the parts at rest, with no barrier or resonance calculated, and a negative one means that the step gives out energy. Single points in PySCF, in a triple-zeta basis with diffuse functions (quadruple zeta for CCSD(T)), on ωB97X-D3(BJ) structures, with a shared spin–orbit shift and, unless the value is vertical, zero-point energy. A member may never have been made. Each ion has the lowest form that any start reached. Other isomers weren't searched for, and may lie lower. Thresholds of attachment aren't checked against measurements."], "members": [{"member": "e⁻ + NF2Br → NF2 + Br⁻", "ωB97M-V": -2.3, "PBE0-D3(BJ)": -2.32, "r²SCAN-D4": -2.3, "B2GP-PLYP-D3(BJ)": -2.35, "CCSD(T)": -2.25}, {"member": "e⁻ + NFBr2 → NFBr + Br⁻", "ωB97M-V": -2.16, "PBE0-D3(BJ)": -2.21, "r²SCAN-D4": -2.26, "B2GP-PLYP-D3(BJ)": -2.14, "CCSD(T)": -2.11}, {"member": "e⁻ + NBr3 → NBr2 + Br⁻", "ωB97M-V": -2.12, "PBE0-D3(BJ)": -2.18, "r²SCAN-D4": -2.3, "B2GP-PLYP-D3(BJ)": -2.06, "CCSD(T)": -2.08}], "agreement": {"margin": 0.05, "all methods": {"on_each_member's_sign": {"agree": 3, "disagree": 0}, "on_each_pair's_order": {"agree": 0, "disagree": 0, "too_close_to_tell": 3}}, "PBE0-D3(BJ) against ωB97M-V": {"on_each_member's_sign": {"agree": 3, "disagree": 0}, "on_each_pair's_order": {"agree": 2, "disagree": 0, "too_close_to_tell": 1}, "mean_difference": -0.0433, "mean_absolute_difference_as_percent_of_the_mean_size": 2.0, "mean_absolute_difference_in_changes_between_members_as_percent_of_their_mean_size": 22.2}, "r²SCAN-D4 against ωB97M-V": {"on_each_member's_sign": {"agree": 3, "disagree": 0}, "on_each_pair's_order": {"agree": 0, "disagree": 0, "too_close_to_tell": 3}, "mean_difference": -0.0933, "mean_absolute_difference_as_percent_of_the_mean_size": 4.3, "mean_absolute_difference_in_changes_between_members_as_percent_of_their_mean_size": 100.0}, "B2GP-PLYP-D3(BJ) against ωB97M-V": {"on_each_member's_sign": {"agree": 3, "disagree": 0}, "on_each_pair's_order": {"agree": 2, "disagree": 0, "too_close_to_tell": 1}, "mean_difference": 0.01, "mean_absolute_difference_as_percent_of_the_mean_size": 2.0, "mean_absolute_difference_in_changes_between_members_as_percent_of_their_mean_size": 61.1}, "CCSD(T) against ωB97M-V": {"on_each_member's_sign": {"agree": 3, "disagree": 0}, "on_each_pair's_order": {"agree": 2, "disagree": 0, "too_close_to_tell": 1}, "mean_difference": 0.0467, "mean_absolute_difference_as_percent_of_the_mean_size": 2.1, "mean_absolute_difference_in_changes_between_members_as_percent_of_their_mean_size": 5.6}}}, {"quantity": "the threshold at 0 K of dissociative ionisation, in eV", "methods_and_checks": ["A threshold is the least energy that an electron has to bring for the parts at rest, with no barrier or resonance calculated, and a negative one means that the step gives out energy. Single points in PySCF, in a triple-zeta basis with diffuse functions (quadruple zeta for CCSD(T)), on ωB97X-D3(BJ) structures, with a shared spin–orbit shift and, unless the value is vertical, zero-point energy. A member may never have been made. Each ion has the lowest form that any start reached. Other isomers weren't searched for, and may lie lower. The check that follows covers only the members that are marked as within it. On 16 measured thresholds of dissociative ionisation (of halomethanes, three hydrides and three carbonyls), ωB97M-V is off by a mean of 0.25 eV (2.1%), which passes the limit of 3% that was set beforehand, as do its trends."], "members": [{"member": "e⁻ + NF2Br → NF2⁺ + Br + 2 e⁻", "ωB97M-V": 12.47, "PBE0-D3(BJ)": 12.65, "r²SCAN-D4": 12.73, "B2GP-PLYP-D3(BJ)": 12.57, "CCSD(T)": 12.58}, {"member": "e⁻ + NFBr2 → NFBr⁺ + Br + 2 e⁻", "ωB97M-V": 11.45, "PBE0-D3(BJ)": 11.54, "r²SCAN-D4": 11.51, "B2GP-PLYP-D3(BJ)": 11.46, "CCSD(T)": 11.46}, {"member": "e⁻ + NBr3 → NBr2⁺ + Br + 2 e⁻", "ωB97M-V": 10.7, "PBE0-D3(BJ)": 10.7, "r²SCAN-D4": 10.6, "B2GP-PLYP-D3(BJ)": 10.65, "CCSD(T)": 10.7}], "agreement": {"margin": 0.05, "all methods": {"on_each_member's_sign": {"agree": 3, "disagree": 0}, "on_each_pair's_order": {"agree": 3, "disagree": 0}}, "PBE0-D3(BJ) against ωB97M-V": {"on_each_member's_sign": {"agree": 3, "disagree": 0}, "on_each_pair's_order": {"agree": 3, "disagree": 0}, "mean_difference": 0.09, "mean_absolute_difference_as_percent_of_the_mean_size": 0.8, "mean_absolute_difference_in_changes_between_members_as_percent_of_their_mean_size": 10.2}, "r²SCAN-D4 against ωB97M-V": {"on_each_member's_sign": {"agree": 3, "disagree": 0}, "on_each_pair's_order": {"agree": 3, "disagree": 0}, "mean_difference": 0.0733, "mean_absolute_difference_as_percent_of_the_mean_size": 1.2, "mean_absolute_difference_in_changes_between_members_as_percent_of_their_mean_size": 20.3}, "B2GP-PLYP-D3(BJ) against ωB97M-V": {"on_each_member's_sign": {"agree": 3, "disagree": 0}, "on_each_pair's_order": {"agree": 3, "disagree": 0}, "mean_difference": 0.02, "mean_absolute_difference_as_percent_of_the_mean_size": 0.5, "mean_absolute_difference_in_changes_between_members_as_percent_of_their_mean_size": 8.5}, "CCSD(T) against ωB97M-V": {"on_each_member's_sign": {"agree": 3, "disagree": 0}, "on_each_pair's_order": {"agree": 3, "disagree": 0}, "mean_difference": 0.04, "mean_absolute_difference_as_percent_of_the_mean_size": 0.3, "mean_absolute_difference_in_changes_between_members_as_percent_of_their_mean_size": 6.2}}}, {"quantity": "the threshold at 0 K of dissociative attachment, with the electron on what remains, in eV", "methods_and_checks": ["A threshold is the least energy that an electron has to bring for the parts at rest, with no barrier or resonance calculated, and a negative one means that the step gives out energy. Single points in PySCF, in a triple-zeta basis with diffuse functions (quadruple zeta for CCSD(T)), on ωB97X-D3(BJ) structures, with a shared spin–orbit shift and, unless the value is vertical, zero-point energy. A member may never have been made. Each ion has the lowest form that any start reached. Other isomers weren't searched for, and may lie lower. Thresholds of attachment aren't checked against measurements."], "members": [{"member": "e⁻ + NF2Br → NF2⁻ + Br", "ωB97M-V": -0.16, "PBE0-D3(BJ)": 0.12, "r²SCAN-D4": 0.21, "B2GP-PLYP-D3(BJ)": -0.16, "CCSD(T)": -0.07}, {"member": "e⁻ + NFBr2 → NFBr⁻ (as loosely held pieces) + Br", "note": "NFBr⁻ has 1 stretched or broken N–Br bond (3.21 Å). Without the long bond, its pieces are NF (Hirshfeld charge -0.10) and Br (Hirshfeld charge -0.90). So this value isn't comparable with an intact ion's.", "ωB97M-V": -0.86, "PBE0-D3(BJ)": -0.81, "r²SCAN-D4": -0.83, "B2GP-PLYP-D3(BJ)": -0.9, "CCSD(T)": -0.78}, {"member": "e⁻ + NBr3 → NBr2⁻ (as loosely held pieces) + Br", "note": "NBr2⁻ has 1 stretched or broken N–Br bond (4.89 Å). Without the long bond, its pieces are NBr (Hirshfeld charge -0.16) and Br (Hirshfeld charge -0.83). So this value isn't comparable with an intact ion's.", "ωB97M-V": -1.2, "PBE0-D3(BJ)": -1.19, "r²SCAN-D4": -1.3, "B2GP-PLYP-D3(BJ)": -1.13, "CCSD(T)": -1.13}], "agreement": {"margin": 0.05, "all methods": {"on_each_member's_sign": {"agree": 2, "disagree": 1}, "on_each_pair's_order": {"agree": 3, "disagree": 0}}, "PBE0-D3(BJ) against ωB97M-V": {"on_each_member's_sign": {"agree": 2, "disagree": 1}, "on_each_pair's_order": {"agree": 3, "disagree": 0}, "mean_difference": 0.113, "mean_absolute_difference_as_percent_of_the_mean_size": 15.3, "mean_absolute_difference_in_changes_between_members_as_percent_of_their_mean_size": 26.0}, "r²SCAN-D4 against ωB97M-V": {"on_each_member's_sign": {"agree": 2, "disagree": 1}, "on_each_pair's_order": {"agree": 3, "disagree": 0}, "mean_difference": 0.1, "mean_absolute_difference_as_percent_of_the_mean_size": 22.5, "mean_absolute_difference_in_changes_between_members_as_percent_of_their_mean_size": 45.2}, "B2GP-PLYP-D3(BJ) against ωB97M-V": {"on_each_member's_sign": {"agree": 3, "disagree": 0}, "on_each_pair's_order": {"agree": 3, "disagree": 0}, "mean_difference": 0.01, "mean_absolute_difference_as_percent_of_the_mean_size": 5.0, "mean_absolute_difference_in_changes_between_members_as_percent_of_their_mean_size": 10.6}, "CCSD(T) against ωB97M-V": {"on_each_member's_sign": {"agree": 3, "disagree": 0}, "on_each_pair's_order": {"agree": 3, "disagree": 0}, "mean_difference": 0.08, "mean_absolute_difference_as_percent_of_the_mean_size": 10.8, "mean_absolute_difference_in_changes_between_members_as_percent_of_their_mean_size": 1.9}}}]}